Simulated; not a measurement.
{"formula": "Ba2Sm2Fe4O11", "space_group": "Cmmm", "property": "electric field gradients and quadrupole couplings", "method": {"name": "r²SCAN+U (U = 2.5 eV on Fe)", "program": "our DFT code", "known_error": "In our tests on 74 crystals, none a known magnet or with a U, 83 quadrupole couplings lay typically 10% from the measured ones, but small ones can be far off, and in four salts with nearly degenerate d orbitals Fe's Mössbauer splittings were mostly 1.6 to 3 times too large."}, "notes": ["The gradients are for atoms at rest. Vzz is the tensor's principal value of largest size. A coupling is the size of eQVzz/h, for the isotope's tabulated quadrupole moment Q (Stone, IAEA, INDC(NDS)-0833, 2021). A site's number counts its element's sites in the structure's order.", "The gradients are those of the magnetic state, whose order, uneven filling of the orbitals or slight distortion can give a site a gradient or an asymmetry that the structure's symmetry forbids. Where it makes a site's atoms differ, the largest is given. An NQR line leaves out the hyperfine field of that order, which would split it.", "Any hyperfine field from the 4f moments of Sm is left out.", "The remaining notes are on the crystal's structure and ground state.", "A measured crystal that otherwise matches it is reported with a distortion to a lower symmetry, which the calculated one lacks.", "Sm is calculated as trivalent, with its 4f electrons held in the core, so their moment and levels are left out. Its PAW file is pslibrary's, regenerated with an added f projector that was set by agreement with VASP.", "Sm's empty 4f level may really lie below the conduction band, and narrow the gap.", "In our tests on oxides, the gap in r²SCAN with a U missed measured ones by 0.5 eV on average, and was about as often too wide as too narrow.", "r²SCAN+U can choose the wrong magnetic order, or give one to a crystal that really has none."], "caution": "Some of these results are doubtful; see the notes after them.", "values": {"sites": {"Ba": {"Vzz_1e21_V_per_m2": 7.56, "asymmetry": 0.82, "isotope": "137Ba", "quadrupole_coupling_size_MHz": 43.2, "highest_NQR_line_MHz": 23.9}, "Sm": {"Vzz_1e21_V_per_m2": null}, "Fe1": {"Vzz_1e21_V_per_m2": -5.82, "asymmetry": 0.86}, "Fe2": {"Vzz_1e21_V_per_m2": 6.21, "asymmetry": 0.26}, "O1": {"Vzz_1e21_V_per_m2": 3.87, "asymmetry": 0.59, "Vzz_axis": "along b (towards a neighbouring Fe)", "isotope": "17O", "quadrupole_coupling_size_MHz": 2.4, "highest_NQR_line_MHz": 0.679}, "O2": {"Vzz_1e21_V_per_m2": 5.16, "asymmetry": 0.75, "Vzz_axis": "along c", "isotope": "17O", "quadrupole_coupling_size_MHz": 3.19, "highest_NQR_line_MHz": 0.879}, "O3": {"Vzz_1e21_V_per_m2": 3.61, "asymmetry": 0.33, "Vzz_axis": "along c (towards a neighbouring Fe)", "isotope": "17O", "quadrupole_coupling_size_MHz": 2.23, "highest_NQR_line_MHz": 0.656}, "O4": {"Vzz_1e21_V_per_m2": 5.65, "asymmetry": 0.07, "Vzz_axis": "along b (towards a neighbouring Fe)", "isotope": "17O", "quadrupole_coupling_size_MHz": 3.5, "highest_NQR_line_MHz": 1.05}, "O5": {"Vzz_1e21_V_per_m2": 4.55, "asymmetry": 0.36, "Vzz_axis": "towards a neighbouring Fe", "isotope": "17O", "quadrupole_coupling_size_MHz": 2.82, "highest_NQR_line_MHz": 0.826}}}, "structure": {"cell": {"a": 7.964, "b": 15.509, "c": 3.887}, "sites": [["Ba", "4e", 0.25, 0.25, 0], ["Sm", "4g", 0.2711, 0, 0], ["Fe", "4j", 0, 0.1235, 0.5], ["Fe", "4j", 0, 0.3765, 0.5], ["O", "2c", 0.5, 0, 0.5], ["O", "4i", 0, 0.0905, 0], ["O", "4i", 0, 0.3831, 0], ["O", "4j", 0, 0.2469, 0.5], ["O", "8q", 0.2413, 0.1037, 0.5]], "relaxed_in": "r²SCAN+U (U = 2.5 eV on Fe)", "starting_structure": "a measured one from the Crystallography Open Database"}, "ground_state": {"method": "r²SCAN+U", "program": "our DFT code", "energy_above_hull_meV_per_atom": 19, "magnetic_order_without_4f_moments": "antiferromagnetic"}, "notes_on_the_results": {"notes": ["In 10²¹ V/m², Vzz comes out as +3.51 (asymmetry 0.09) at Sm. That isn't given as a value, since the 4f electrons are frozen as a round shell, which leaves out their own gradient.", "By Löwdin's projections, O2's p orbital along the axis of Vzz holds 1.65 electrons, and the two across it 1.73 each on average; O4's p orbital along the axis of Vzz holds 1.64 electrons, and the two across it 1.73 each on average; O5's p orbital along the axis of Vzz holds 1.66 electrons, and the two across it 1.72 each on average. These counts move charge from anions to cations, so they compare only between sites with like neighbours, and to about 0.03 electron. In our tests an imbalance of under 0.2 electron followed the gradient poorly.", "Where the asymmetry is near 1, Vzz's sign and axis say little.", "The remaining notes are on the crystal's structure and ground state.", "The crystal's relaxation began in space group Pmna with 38 atoms in the primitive cell, and ended within 0.03 Å of the higher symmetry of space group Cmmm."]}, "run_times": {"this_property": ["Our DFT code, r²SCAN+U single point with electric field gradients (76 atoms, 48 k-points, spin-polarised): 2.4 min on 16 vCPUs (AMD EPYC).", "Our DFT code, r²SCAN+U single point (76 atoms, 48 k-points, spin-polarised): 3.4 min on 16 vCPUs (AMD EPYC).", "Together these used 93 vCPU-minutes."]}}